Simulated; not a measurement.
{"formula": "HoNi2Si2", "space_group": "I4/mmm", "property": "optical response and colour of a metal", "method": {"name": "r²SCAN", "program": "our DFT code", "known_error": "In our tests on 21 metals, its reflectance near 633 nm missed the measured one by 4 percentage points in the median, but by 19 to 28 in copper, TiN and AuAl₂, and in an earlier test by 38 in VN."}, "notes": ["The spectrum is that of independent particles, without local fields or spin–orbit coupling. The free electrons' damping isn't calculated, but taken as 0.1 eV. The transitions between bands are smeared by 0.1 eV, and their lifetimes, which would smooth peaks and dips, are left out.", "A reflectance is a flat surface's at normal incidence, and the colour is that of its mirror reflection in daylight. They and ε are means over polarisations. The film is free-standing and has that mean ε, and the sunlight is AM1.5G. The sphere is far smaller than the wavelength, and a value for a range is a mean over photon energy.", "The 4f electrons of Ho are held in the core, so every transition from or to them is missing.", "The lowest plasmon is taken as the first energy at which ε₁ rises through zero with an ε₂ under 2, or under 5 if that zero is sharp. The strongest peak of energy loss can lie far higher. Over 8 eV ε₁ often grazes zero, so the plasmon can be many eV wide, and another zero could have counted. Its energy hasn't been tested against measurement.", "The remaining notes are on the crystal's structure and ground state.", "Ho is calculated as trivalent, with its 4f electrons held in the core, so their moment and levels are left out. Its PAW file is pslibrary's, regenerated with an added f projector that was set by agreement with VASP."], "values": {"unscreened_plasma_energy_of_free_electrons_eV": 5.13, "least_unscreened_plasma_energy_over_polarisations_eV": 4.62, "polarisation_of_plasmon_and_onset": "along c", "lowest_plasmon_eV": 17.13, "interband_onset_eV": null, "reflectance_percent": {"450 nm": 38, "550 nm": 40, "633 nm": 49, "650 nm": 51}, "permittivity_at_633_nm": {"ε1": -1.8, "ε2": 9.8}, "interband_ε2": {"0.5 eV": 52, "0.75 eV": 43, "1 eV": 24, "1.25 eV": 15, "1.5 eV": 13, "2 eV": 9.5, "3 eV": 9.8, "5 eV": 7.9}, "plasmonic_quality_−ε1/ε2_at_633_nm": 0.18, "colour_CIELAB": {"L*": 70, "a*": 8, "b*": 4, "C*": 9}, "sunlight_absorbed_by_an_opaque_piece_percent": 42, "daylight_through_a_10_nm_film_percent": 43, "width_of_hyperbolic_range_eV": 0.0, "absorption_of_a_small_sphere_in_water_um2_per_um3": {"400 to 700 nm": 22, "700 to 1350 nm": 7.0}, "mean_interband_ε2_from_800_to_2500_nm": 28}, "structure": {"cell": {"a": 3.929, "c": 9.461}, "sites": [["Ho", "2a", 0, 0, 0], ["Ni", "4d", 0, 0.5, 0.25], ["Si", "4e", 0, 0, 0.3728]], "relaxed_in": "r²SCAN", "starting_structure": "a calculated one from the Materials Project"}, "ground_state": {"method": "r²SCAN", "program": "our DFT code", "energy_above_hull_meV_per_atom": 0, "magnetic_order_without_4f_moments": "none"}, "notes_on_the_results": {"notes": ["The free electrons' plasma energy is 5.13 eV (4.6 across c and 6.0 along c). The plasmon is given for light polarised along c, where the crystal conducts best. That polarisation's ε₁ first rises through zero at 2.29 eV, but with an ε₂ of 5.4 that is too damped to count as a plasmon. The lowest zero that is sharp, or has little loss, is the plasmon at 17.13 eV.", "Up to 8 eV, the mean ε₂ of the transitions between bands has a local peak of 9.6 at 6.4 eV. For light polarised along c, the ε₂ of the transitions between bands is already over 1 at 0.3 eV, the lowest energy that is looked at, so no onset is given. A clear window, in which it stays under 1 just above the plasmon, is looked for only where the plasmon lies under 5 eV.", "At 633 nm, by axis, ε is −0.24 + 12i across c and −4.8 + 5.9i along c. Depending on the polarisation, it reflects 45% across c and 57% along c, a contrast of 12 points.", "Between 0.5 and 5 eV, a small sphere of it in water absorbs with its most prominent peak at 2.16 eV, where its cross-section for each volume is 25 μm² per μm³ and ε is −1.8 + 5.6i for the polarisation that absorbs most. By 5 eV that cross-section has risen further, to 48. The sphere's plasmon needs ε₁ near −3.5 and a small ε₂.", "From 2.09 eV to 2.28 eV, ε₁ is negative for one polarisation and positive for another, and that is the widest of several such stretches. But to count as hyperbolic it has to be larger in size than ε₂ in both, and no such range is 0.05 eV wide. Within that stretch it comes nearest at 2.25 eV, where ε is 0.84 + 11i across c and −0.56 + 5.4i along c."]}, "run_times": {"this_property": ["Our DFT code, r²SCAN single point with independent-particle optics (5 atoms, 864 k-points, 39 empty bands): 4.2 min on 4 vCPUs (AMD EPYC)."]}}